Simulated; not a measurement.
{"formula": "Cs2MgFe(CN)6", "space_group": "Fm-3m", "property": "Raman spectrum", "method": {"name": "harmonic modes at Γ, from force constants, Born charges and Raman tensors by perturbation theory in r²SCAN, with Placzek's formula for a powder's areas at 532 nm and 300 K, off resonance", "program": "The DFT code, with our own scripts for the modes, their symmetries and their areas", "known_error": "In our tests on 40 insulators, half of 110 measured Raman lines were met within 1.4%, and nine in ten within 7%; the line of largest area was the one that is measured strongest in 8 of 10 crystals (whose spectra we took from memory), and no efficiency was set against a measured one."}, "notes": ["Strongest means of largest area. Widths aren't calculated, and a narrow line may stand taller.", "Only a few kinds of bond are examined in naming a mode's motion, so it may also stretch others.", "The remaining notes are on the crystal's structure and ground state.", "The gap in r²SCAN is typically 20 to 30% too narrow, by our tests."], "caution": "Some of these results are doubtful; see the notes after them.", "values": {"lines_allowed_by_symmetry": 7, "strongest_line_cm-1": 234, "strongest_line_percent_of_area": 38, "strongest_line_efficiency_1e-9_per_cm_per_sr": 260, "total_efficiency_1e-9_per_cm_per_sr": 690, "lines": [{"frequency_cm-1": 40, "symmetry": "T2g", "area_percent_of_strongest": null, "kinetic_energy_and_motion": "Cs 100%"}, {"frequency_cm-1": 234, "symmetry": "T2g", "area_percent_of_strongest": 100, "kinetic_energy_and_motion": "N 88%; shifts CN groups"}, {"frequency_cm-1": 471, "symmetry": "Eg", "area_percent_of_strongest": "<1", "kinetic_energy_and_motion": "N 55%, C 45%; shifts CN groups"}, {"frequency_cm-1": 495, "symmetry": "A1g", "area_percent_of_strongest": 7, "kinetic_energy_and_motion": "N 55%, C 45%; shifts CN groups"}, {"frequency_cm-1": 544, "symmetry": "T2g", "area_percent_of_strongest": 4, "kinetic_energy_and_motion": "C 88%; turns CN groups"}, {"frequency_cm-1": 2139, "symmetry": "Eg", "area_percent_of_strongest": 73, "kinetic_energy_and_motion": "C 55%, N 45%; stretches C–N"}, {"frequency_cm-1": 2199, "symmetry": "A1g", "area_percent_of_strongest": 79, "kinetic_energy_and_motion": "C 55%, N 45%; stretches C–N"}], "optical_modes_by_where_symmetry_allows_them": {"Raman": "2A1g + 2Eg + 3T2g", "infrared": "6T1u", "neither Raman nor infrared": "2T1g + 2T2u"}, "mean_electronic_permittivity": 2.85}, "structure": {"cell": {"a": 10.385}, "sites": [["Cs", "8c", 0.25, 0.25, 0.25], ["Mg", "4a", 0, 0, 0], ["Fe", "4b", 0.5, 0.5, 0.5], ["C", "24e", 0.3192, 0, 0], ["N", "24e", 0.2068, 0, 0]], "relaxed_in": "r²SCAN", "starting_structure": "a calculated one from the Materials Project"}, "ground_state": {"method": "r²SCAN", "program": "dft", "energy_above_hull_meV_per_atom": 0, "magnetic_order": "none"}, "notes_on_the_results": {"notes": ["Its lines under 50 cm⁻¹ aren't counted among the strongest, in the shares or in the efficiencies. They lie close to the laser's own line, and their areas go nearly as the inverse square of an unsure frequency. As calculated, and in percent of the strongest line above 50 cm⁻¹, the area is 45 at 40 cm⁻¹.", "The line at 2199 cm⁻¹ is 79% as strong as the strongest, so the calculation's error could make them change places.", "A separate calculation of its harmonic spectrum, by frozen waves, found no imaginary mode at its own wavevectors."]}, "run_times": {"this_property": ["r²SCAN DFPT Γ-point phonons, permittivity and Born charges with their ground state (16 atoms, 3×3×3 k-mesh, further k-points of its own for the field's response): 19 s on 16 vCPUs (AMD EPYC).", "r²SCAN DFPT Raman tensors and χ⁽²⁾ with their ground state (16 atoms, 3×3×3 k-mesh, further k-points of its own for the field's response): 39 s on 16 vCPUs (Intel Xeon).", "Together these used 15 vCPU-minutes."]}}